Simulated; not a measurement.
{"formula": "Cs2Pd3(P2O7)2", "space_group": "Cmc2_1", "property": "refractive index and optical absorption", "method": {"name": "r²SCAN by independent particles, moved to HSE06's gap, without excitons, local fields, phonons or spin–orbit coupling", "program": "dft", "known_error": "In our tests on 54 crystals with direct gaps over 1.2 eV, it missed the refractive index measured below the gap by 3% on average, while Abbe numbers were about a quarter too high, and absorption near the edge was often only half the measured."}, "notes": ["If this gap lies between the filled and the empty d levels of Pd, excitations within that shell can absorb light far below it.", "The onsets share the error of HSE06's gap. We have no test on such crystals, and in our tests on nine compounds of Pd, Pt or Ir without moments, none an oxide, fluoride or chloride, HSE06 missed the measured gap by 0.3 eV on average, either way.", "Coordinates of k are in the reciprocal axes of the conventional cell.", "The remaining notes are on the crystal's structure and ground state.", "In our tests on compounds of Rh, Ir, Pd, Pt or Au with oxygen or a halogen, the gap in r²SCAN was typically 30 to 50% narrower than HSE06's, which may itself be too wide."], "values": {"refractive_index_at_long_wavelengths": 1.71, "electronic_permittivity": 2.91, "refractive_index_at_589_nm": 1.74, "refractive_index_at_589_nm_by_polarisation": {"along a": 1.78, "along b": 1.72, "along c": 1.73}, "birefringence_at_long_wavelengths": 0.048, "birefringence_at_589_nm": 0.057, "abbe_number": 25, "onset_of_direct_absorption_at_1_per_μm_eV": 3.64, "onset_above_band_gap_eV": 0.05, "onset_of_direct_absorption_at_10_per_μm_eV": 4.03, "direct_absorption_at_589_nm_per_μm": 0, "efficiency_of_an_ideal_solar_cell_0.5_μm_thick_by_direct_absorption_percent": 0.7}, "structure": {"cell": {"a": 7.63, "b": 14.351, "c": 14.378}, "sites": [["Cs", "4a", 0, 0.0726, 0], ["Cs", "4a", 0, 0.2183, 0.2662], ["Pd", "4a", 0, 0.1062, 0.6903], ["Pd", "4a", 0, 0.3681, 0.6616], ["Pd", "4a", 0, 0.3792, 0.9275], ["P", "8b", 0.1864, 0.2119, 0.5389], ["P", "8b", 0.1866, 0.4877, 0.2958], ["O", "4a", 0, 0.218, 0.4854], ["O", "4a", 0, 0.4359, 0.2843], ["O", "8b", 0.1799, 0.0904, 0.7911], ["O", "8b", 0.1795, 0.2827, 0.9616], ["O", "8b", 0.1893, 0.1204, 0.5928], ["O", "8b", 0.1911, 0.4699, 0.8934], ["O", "8b", 0.1995, 0.2987, 0.6002], ["O", "8b", 0.2019, 0.4411, 0.7176]], "relaxed_in": "r²SCAN", "starting_structure": "a measured one from the Crystallography Open Database"}, "ground_state": {"method": "r²SCAN", "program": "dft", "energy_above_hull_meV_per_atom": 0, "magnetic_order": "none"}, "notes_on_the_results": {"notes": ["Every transition is moved up by 1.66 eV, which makes the least direct gap 3.60 eV, as in HSE06. That is also its band gap, to within 0.02 eV.", "The transition across r²SCAN's least direct gap, at a point near k = (0, 0.67, 0), is weak: its Kane energy 2|p|²/m is 0.01 eV, as a mean over polarisations (0.04 along a, 0.00 along b and 0.00 along c). No transition at that point up to 3.0 eV higher has a mean Kane energy of 1 eV.", "Some polarisation reaches 1 per μm at 3.61 eV, and at 3.72 eV all of them do, a spread of 0.12 eV. By axis, it is first reached at 3.61 eV along a, 3.70 eV along b and 3.72 eV along c. In between, the strongest absorption falls back to 1.8 per μm, at 3.72 eV.", "Up to 11 eV, the mean ε₂, smoothed by 0.1 eV, has 5 peaks, of which the lowest in energy and the most prominent are 1.2 at 4.3 eV, 2.0 at 6.0 eV, 2.1 at 6.6 eV and 1.7 at 7.7 eV."]}, "run_times": {"this_property": ["HSE06 single point with band energies (46 atoms, 18 k-points, bands at 5 k-points): 67 s on 32 vCPUs (AMD EPYC).", "r²SCAN single point with independent-particle optics (46 atoms, 24 k-points, 12-point k-mesh for the optics, 363 bands, k·p interpolation between the k-points): 87 s on 16 vCPUs (AMD EPYC).", "r²SCAN single point with independent-particle optics (46 atoms, 24 k-points, 1 k-point for the optics, 99 empty bands): 48 s on 16 vCPUs (AMD EPYC).", "Together these used 72 vCPU-minutes."]}}